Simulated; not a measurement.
{"formula": "PtAsO4", "space_group": "I4_1md", "property": "plasma frequency and Fermi velocity", "method": {"name": "r²SCAN", "program": "The DFT code and BoltzTraP2 26.3.1", "known_error": "In our tests on 28 metals, its plasma frequencies missed the measured ones by 13% in the median and were mostly too high, most of all in the magnets Fe and FeSn, at 1.7 and 2.6 times the measured."}, "notes": ["BoltzTraP2 interpolated the bands from 163 irreducible k-points. The sums over the Fermi surface are at 300 K, without spin–orbit coupling. The plasma frequency is Drude's, unscreened. All electrons are taken to have one mean free path λ, which isn't calculated. Correlations that make electrons heavier are left out."], "structure": {"cell": {"a": 6.544, "c": 6.058}, "sites": [["Pt", "4a", 0, 0, 0], ["As", "4a", 0, 0, 0.4965], ["O", "8b", 0, 0.189, 0.2624], ["O", "8b", 0, 0.1935, 0.7372]], "relaxed_in": "r²SCAN", "starting_structure": "a calculated one from the Alexandria database"}, "values": {"plasma_frequency_eV": 2.94, "rms_fermi_velocity_1e5_m_per_s": 3.74, "resistivity_times_mean_free_path_1e-16_ohm_m2": 22.3, "lowest_plasma_frequency_eV": 1.11, "highest_plasma_frequency_eV": 3.52, "resistivity_times_mean_free_path_along_best_axis_1e-16_ohm_m2": 15.9, "resistivity_times_mean_free_path_along_worst_axis_1e-16_ohm_m2": 118}, "ground_state": {"method": "r²SCAN", "program": "dft", "energy_above_hull_meV_per_atom": 152, "magnetic_order": "none"}, "notes_on_the_results": {"notes": ["The plasma frequency is 3.52 eV in the ab plane and 1.11 along c, with a root mean square of 2.94. On their own k-mesh, these sums have 0.26 states per eV and atom at the Fermi level.", "The resistivity times λ is 15.9 × 10⁻¹⁶ Ω m² in the ab plane and 118 along c, with a harmonic mean of 22.3."]}, "run_times": {"this_property": ["r²SCAN single point with band energies (12 atoms, 7×7×7 k-mesh, bands at 66 k-points): 18 s on 4 vCPUs (AMD EPYC).", "r²SCAN single point with band energies, 2 runs (12 atoms, 7×7×7 k-mesh): 11 s (bands at 163 k-points) and 19 s (bands at 320 k-points) on 16 vCPUs (AMD EPYC).", "BoltzTraP2, band interpolation and Boltzmann transport, 2 runs (12 atoms, 2 bands): 3 s (163 irreducible k-points) and 4 s (66 irreducible k-points) on 4 vCPUs (AMD EPYC).", "Together these used 9.7 vCPU-minutes."]}}